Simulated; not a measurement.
{"formula": "Ba3In2(PO4)4", "space_group": "P2_1/c", "property": "Bader charges", "method": {"name": "r²SCAN, with Bader's analysis of the density", "program": "our DFT code", "known_error": "In our tests on over 100 crystals, our DFT code's and VASP's mean charges of an element differed by 0.01 e in the median, and by about 0.3 e at most, in perchlorates, where our DFT code's match a calculation with all the electrons."}, "notes": ["Sites are numbered by element in the order of the structure's list, and are given only where an element's atoms differ by 0.05 e or more.", "A Bader charge is not an oxidation state: in a salt it's usually smaller, and in an alloy it also counts how the atoms share the space.", "Our own script averages the atoms' charges, and gives any maximum of the density on a bond between two like atoms of a non-metal or metalloid to those atoms.", "The remaining notes are on the crystal's structure and ground state.", "The gap in r²SCAN is typically 20 to 30% too narrow, by our tests."], "values": {"mean_charges_e": {"Ba": 1.69, "In": 2.12, "P": 3.87, "O": -1.55}, "charges_of_unlike_sites_e": {"Ba1": 1.65, "Ba2": 1.7, "O1": -1.55, "O2": -1.54, "O3": -1.58, "O4": -1.53, "O5": -1.55, "O6": -1.58, "O7": -1.54, "O8": -1.53}, "mean_basin_volumes_Å3": {"Ba": 24.9, "In": 11.4, "P": 2.8, "O": 15.3}}, "structure": {"cell": {"a": 8.781, "b": 9.673, "c": 9.177, "beta": 114.71}, "sites": [["Ba", "2a", 0, 0, 0], ["Ba", "4e", 0.2705, 0.1823, 0.4373], ["In", "4e", 0.2593, 0.6292, 0.2601], ["P", "4e", 0.0432, 0.6308, 0.8623], ["P", "4e", 0.4157, 0.5855, 0.679], ["O", "4e", 0.0356, -0.0085, 0.7193], ["O", "4e", 0.0849, 0.7039, 0.733], ["O", "4e", 0.081, 0.221, 0.6046], ["O", "4e", 0.2019, 0.5918, 0.0118], ["O", "4e", 0.2942, 0.623, 0.5063], ["O", "4e", 0.341, 0.0366, 0.232], ["O", "4e", 0.4068, 0.0554, 0.8098], ["O", "4e", 0.4396, 0.7131, 0.7908]], "relaxed_in": "r²SCAN", "starting_structure": "a calculated one from the Materials Project"}, "ground_state": {"method": "r²SCAN", "program": "our DFT code", "energy_above_hull_meV_per_atom": 0, "magnetic_order": "none"}, "run_times": {"this_property": ["Our DFT code, r²SCAN single point with Bader charges (50 atoms, 60 k-points): 28 s on 16 vCPUs (AMD EPYC)."]}}